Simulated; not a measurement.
{"formula": "VP2O6", "space_group": "C2/c", "property": "dielectric response", "method": {"name": "r²SCAN+U (U = 1 eV on V) finite displacements for the vibrations and the Born charges, by forces and Berry phases, and HSE06 perturbation theory for the electronic permittivity, at 0 K, in its magnetic order", "program": "dft", "known_error": "In our tests of this method on magnetic insulators in which HSE06 gave a value, most of them with a U, the electronic permittivity was typically 5% from the measured one (12 crystals, whose mean errors reached 10%), and the static one typically 7% (15, many measured at room temperature, whose mean errors reached 21%)."}, "notes": ["Perturbation theory here doesn't take r²SCAN with spin, so the electronic permittivity is HSE06's, on the same structure.", "The indices and the reflectance, at normal incidence, hold well below the gap and above the vibrations, and the polarisability is by Clausius and Mossotti's relation. A single permittivity is a mean over directions, and the single index and the reflectance follow from the mean electronic permittivity. The principal indices are listed lowest first, and the birefringence is their spread.", "Tensors have x along a and y in the plane of a and b, and a Born tensor is that of the atom at its site's listed position, with a row for each direction of the field. An element's sites are numbered in the structure's order.", "The listed frequencies are harmonic, at Γ and transverse, with each degenerate set given once. Stability away from Γ wasn't calculated.", "The remaining notes are on the crystal's structure and ground state.", "In our tests on oxides, the gap in r²SCAN with a U missed measured ones by 0.5 eV on average, and was about as often too wide as too narrow.", "r²SCAN+U can choose the wrong magnetic order, or give one to a crystal that really has none."], "caution": "The crystal's structure or ground state is in some doubt; see the notes after the results.", "structure": {"cell": {"a": 9.903, "b": 8.915, "c": 4.987, "beta": 107.14}, "sites": [["V", "4e", 0, 0.1018, 0.25], ["P", "8f", 0.21, 0.4094, 0.2341], ["O", "8f", 0.1314, 0.0757, 0.6728], ["O", "8f", 0.1481, 0.2576, 0.1941], ["O", "8f", 0.1476, 0.4973, 0.4519]], "relaxed_in": "r²SCAN+U (U = 1 eV on V)", "starting_structure": "a calculated one from the Alexandria database"}, "values": {"static_permittivity": 5.42, "electronic_permittivity": 2.78, "ionic_permittivity": 2.64, "refractive_index": 1.67, "principal_refractive_indices": [1.655, 1.669, 1.678], "birefringence": 0.024, "reflectance_below_the_gap": 0.063, "electronic_polarisability_Å3_per_formula_unit": 9.35, "static_permittivity_tensor": [[4.62, 0, -0.47], [0, 4.98, 0], [-0.47, 0, 6.66]], "electronic_permittivity_tensor": [[2.74, 0, 0], [0, 2.82, 0], [0, 0, 2.79]], "born_charges_e": [{"site": "V", "mean": 2.17, "tensor": [[2.42, 0, 0.25], [0, 2.17, 0], [0.17, 0, 1.92]]}, {"site": "P", "mean": 3.84, "tensor": [[3.47, 0.55, -0.23], [0.1, 3.87, 0.06], [-0.15, 0.07, 4.18]]}, {"site": "O1", "mean": -1.57, "tensor": [[-2.0, -0.44, -0.38], [-0.33, -1.17, 0.1], [-0.35, 0.07, -1.53]]}, {"site": "O2", "mean": -1.56, "tensor": [[-1.42, -0.76, 0.03], [-0.66, -2.2, -0.06], [0.02, -0.1, -1.05]]}, {"site": "O3", "mean": -1.8, "tensor": [[-1.26, 0.34, 0.45], [0.29, -1.58, -0.98], [0.4, -1.16, -2.57]]}], "infrared_active_frequencies_cm-1": [99, 137, 179, 247, 273, 309, 310, 357, 374, 389, 396, 468, 480, 512, 562, 567, 690, 770, 882, 1048, 1060, 1110, 1262, 1274], "permittivity_that_each_adds": [0.15, 0.14, 0.03, 0.03, 0.02, 0.27, 0.0, 0.1, 0.0, 0.08, 0.09, 0.72, 0.01, 0.2, 0.01, 0.03, 0.05, 0.0, 0.31, 0.08, 0.01, 0.11, 0.11, 0.07], "other_optical_frequencies_cm-1": [96, 105, 151, 152, 174, 198, 224, 289, 302, 308, 362, 367, 368, 401, 460, 484, 560, 566, 569, 716, 774, 885, 1046, 1070, 1159, 1251, 1254], "highest_polar_longitudinal_frequency_cm-1": 1355}, "ground_state": {"method": "r²SCAN+U", "program": "dft", "energy_above_hull_meV_per_atom": 16, "magnetic_order": "antiferromagnetic"}, "notes_on_the_results": {"notes": ["Of the 2.64 that the ions add to the mean permittivity, 0.72 comes from the vibration at 468 cm⁻¹ (kinetic energy 63% O and 29% P), 0.31 from that at 882 cm⁻¹ (85% O and 15% P) and 0.27 from that at 309 cm⁻¹ (55% O and 38% V). The lowest vibration that adds 0.1 or more is at 99 cm⁻¹ (92% O), and adds 0.15. The polar vibrations' mean frequency, weighted by what each adds and taken over inverse squares, is 278 cm⁻¹.", "The lowest optical vibration's kinetic energy is 80% O and 20% P, and the highest one's 59% O and 41% P.", "The structure's symmetry forbids piezoelectricity.", "For comparison, the crystal was relaxed again and calculated wholly in PBEsol, with a U of 2.4 eV on V. Its volume there is 0.1% larger. Its gap on the k-mesh is then 2.81 eV. That gives a mean electronic permittivity of 3.08 and a static one of 5.87, with the lowest vibration at 90 cm⁻¹. That relaxation, and any run in PBEsol with phonons or Berry phases, count in this record's times, but not in its values.", "The remaining notes are on the crystal's structure and ground state.", "Learned potentials relaxed some other structures of this formula and put them higher, and DFT didn't calculate them, so one may still be lower."]}, "run_times": {"this_property": ["r²SCAN+U finite-difference Γ-point phonons with their ground state (36 atoms, 24 k-points, spin-polarised): 11 min on 16 vCPUs (Intel Xeon).", "r²SCAN+U single point with Berry-phase polarisation, 28 runs (36 atoms, 45 k-points, spin-polarised): 19 to 83 s each on 16 vCPUs, summing to 27 min.", "HSE06 single point (36 atoms, 6 k-points, spin-polarised): 51 s on 16 vCPUs (Intel Xeon).", "HSE06 DFPT permittivity and Born charges with their ground state (36 atoms, 6 k-points, spin-polarised): 9.9 min on 32 vCPUs (Intel Xeon).", "PBEsol+U single point (36 atoms, 24 k-points, spin-polarised): 41 s on 4 vCPUs (Intel Xeon).", "PBEsol+U single point (36 atoms, 96 k-points, spin-polarised): 31 s on 16 vCPUs (Intel Xeon).", "PBEsol+U relaxation (36 atoms, 24 k-points, spin-polarised, 9 steps): 28 s on 16 vCPUs (Intel Xeon).", "PBEsol+U single point with band energies, 2 runs (36 atoms, 96 k-points, spin-polarised): 40 s (bands at 10 k-points) and 74 s (bands at 67 k-points) on 16 vCPUs (Intel Xeon).", "PBEsol+U DFPT Γ-point phonons, permittivity and Born charges with their ground state (36 atoms, 45 k-points, further k-points of its own for the field's response, spin-polarised): 5.4 min on 16 vCPUs (Intel Xeon).", "Together these used 18 vCPU-hours."]}}